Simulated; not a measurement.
{"formula": "Zr3Au2In", "space_group": "P4/mmm", "property": "magnetic moments under pressure", "method": {"name": "r²SCAN, from cells of slightly less and more volume with the shape and atoms relaxed, at 0 K", "program": "dft", "known_error": "In our tests of r²SCAN on three strongly magnetic metals, the net moment's fall with pressure was within 12% of the measured one in two of them, but three times too small in YFe₂, and in 29 crystals whose d ln m/d ln V was 1 or more, another meta-GGA found no magnetic order in half, and typically differed by a factor of two in the rest."}, "notes": ["The values leave out spin–orbit coupling."], "caution": "Some of these results are doubtful; see the notes after them.", "structure": {"cell": {"a": 3.125, "c": 12.491}, "sites": [["Zr", "1a", 0, 0, 0], ["Zr", "2g", 0, 0, 0.3214], ["Au", "2h", 0.5, 0.5, 0.1616], ["In", "1d", 0.5, 0.5, 0.5]], "relaxed_in": "r²SCAN", "starting_structure": "a calculated one from the Alexandria database"}, "values": {"log_moment_slope_with_log_volume": null, "hydrostatic_bulk_modulus_GPa": 115}, "ground_state": {"method": "r²SCAN", "program": "dft", "energy_above_hull_meV_per_atom": 45, "magnetic_order": "ferrimagnetic", "kind_of_order_is_decided_in_this_method": false}, "notes_on_the_results": {"notes": ["With 2% less and more volume (steps of 0.02 in ln V), and the shape and atoms relaxed, in the same magnetic order, the pressure changes by +2.47 and −2.13 GPa, which is a bulk modulus of 115 GPa. Each 1% of volume changes a by 0.43% and c by 0.13%.", "The integral of the spin density's size, which is 0.13 μB per atom, changes by −12.83% when squeezed and by +34.06% when stretched. Those make no single slope, as where the spin state changes. The squeezed side alone gives a d ln m/d ln V of 6.42 and the stretched side 17.03, and neither counts as a result.", "The remaining notes are on the crystal's structure and ground state.", "The magnetic order is undecided, since the lowest states are too close to rank with confidence. DFT often gives a metal weak moments that the real one lacks, so this one's may not be real."]}, "run_times": {"this_property": ["r²SCAN relaxation in a fixed cell, 9 runs (6 atoms, 726 k-points, spin-polarised): from 13 s (2 steps) to 24 s (3 steps) on 16 vCPUs (AMD EPYC), summing to 2.5 min."]}}